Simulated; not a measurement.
{"formula": "RbKS", "space_group": "Pnma", "property": "refractive index and optical absorption", "method": {"name": "r²SCAN+rVV10 by independent particles, moved to HSE06's gap, without excitons, local fields, phonons or spin–orbit coupling", "program": "dft", "known_error": "In our tests on 54 crystals with direct gaps over 1.2 eV, it missed the refractive index measured below the gap by 3% on average, while Abbe numbers were about a quarter too high, and absorption near the edge was often only half the measured."}, "notes": ["The onsets share the error of HSE06's gap. In our tests on 150 semiconductors to which it gave 1 to 4 eV, HSE06 missed the measured gap by 0.3 eV on average, and was up to about 1 eV too narrow in ionic ones.", "The remaining notes are on the crystal's structure and ground state.", "The gap in r²SCAN+rVV10 is typically 20 to 30% too narrow, by our tests."], "caution": "The crystal's structure or ground state is in some doubt; see the notes after the results.", "values": {"refractive_index_at_long_wavelengths": 1.84, "electronic_permittivity": 3.39, "refractive_index_at_589_nm": 1.91, "refractive_index_at_589_nm_by_polarisation": {"along a": 1.91, "along b": 1.9, "along c": 1.92}, "birefringence_at_long_wavelengths": 0.018, "birefringence_at_589_nm": 0.022, "abbe_number": 16, "onset_of_direct_absorption_at_1_per_μm_eV": 3.56, "onset_above_band_gap_eV": 0.14, "onset_of_direct_absorption_at_10_per_μm_eV": 4.4, "direct_absorption_at_589_nm_per_μm": 0, "efficiency_of_an_ideal_solar_cell_0.5_μm_thick_by_direct_absorption_percent": 1.1}, "structure": {"cell": {"a": 8.135, "b": 4.977, "c": 9.38}, "sites": [["Rb", "4c", 0.0209, 0.25, 0.1821], ["K", "4c", 0.1502, 0.25, 0.576], ["S", "4c", 0.2635, 0.25, 0.8923]], "relaxed_in": "r²SCAN+rVV10", "starting_structure": "a calculated one from the Materials Project"}, "ground_state": {"method": "r²SCAN+rVV10", "program": "dft", "energy_above_hull_meV_per_atom": 0, "magnetic_order": "none"}, "notes_on_the_results": {"notes": ["Every transition is moved up by 0.51 eV, which makes the least direct gap 3.41 eV, as in HSE06. That is also its band gap.", "The transition across r²SCAN+rVV10's least direct gap, at Γ, is forbidden or nearly so: its Kane energy 2|p|²/m is under 0.01 eV. The first transition at that point whose mean Kane energy is 1 eV or more lies 0.08 eV higher.", "Some polarisation reaches 1 per μm at 3.50 eV, and at 3.64 eV all of them do, a spread of 0.14 eV. By axis, it is first reached at 3.50 eV along a, 3.59 eV along b and 3.64 eV along c.", "Up to 10 eV, the mean ε₂, smoothed, has a peak of 6.5 at 5.5 eV.", "The remaining notes are on the crystal's structure and ground state.", "Learned potentials relaxed some other structures of this formula and put them higher, and DFT didn't calculate them, so one may still be lower."]}, "run_times": {"this_property": ["HSE06 single point with band energies (12 atoms, 45 k-points, bands at 7 k-points): 30 s on 16 vCPUs (AMD EPYC).", "r²SCAN+rVV10 single point with independent-particle optics, 2 runs (12 atoms, 54 k-points): 38 s (1 k-point for the optics, 28 empty bands) and 6.5 min (67 empty bands) on 4 vCPUs (AMD EPYC).", "Together these used 36 vCPU-minutes."]}}